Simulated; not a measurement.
{"film": "amorphous In–Ga–Zn oxide (In:Ga:Zn = 1:1:2)", "defect": "one added F", "series": "Added F atoms in amorphous In–Ga–Zn oxide (In:Ga:Zn = 1:1:2), from site to site", "method": "Plane-wave PAW DFT in our DFT code, at the one k-point (¼, ¼, ¼) and at the film's own fixed lattice. r²SCAN found the structures, with the middle of a smooth cutoff at 330 eV in the searches and then at 540 eV. HSE06, DD-PBE0 and HISS are single points at those structures, at 510 eV. DD-PBE0 has 1/ε∞ = 0.28 of exact exchange, by the film's calculated ε∞, and HISS is a double range-separated hybrid. An even number of electrons was relaxed without spin, and then tested for a lower magnetic state in r²SCAN, but not in the hybrids. \"HSE06, relaxed\" is no single point, but has each structure converged again in HSE06. At each charge DFT relaxed starting structures about the site. Where a first round of those gave a form of the wanted sort, with an even number of electrons, a learned potential proposed more. The lowest form of that sort was taken, which needn't be the lowest in the cell. Where hops were searched, it then settled, step by step, into any lower minimum that it reaches with its charge kept, either over less than 0.2 eV or, if that minimum is no hop away, by a way no higher than its lowest hop. The film wasn't annealed about it. Only the ion F⁻ was searched, between the film's atoms or in the place of an O that it pushes out. The first starts lay within about 3.5 Å of the chosen O, and were followed wherever they relaxed to. A formation energy has the Fermi level at the same method's conduction edge, counts F from ½F₂ at rest, and has Kumagai and Oba's correction for a charge's images. The edges are from a 2×2×2 mesh through Γ. Electrons that spread over more than a quarter of the atoms are the band's, and give no value. Atoms' charges and spins, lengths and harmonic wavenumbers are r²SCAN's, the last with all but the defect's own atoms held. A free energy adds the ideal gases, those atoms' modes and an O₂'s spin states, less the chosen O's three modes for each O of the film that those atoms include or replace, and no other change in the film's vibrations or edges. To see whether the glass itself had relaxed, each of r²SCAN's forms was undone and relaxed, which can miss a gain. A form one hop away wasn't, and may include one. It's the end of a hop that was recorded, and others may end lower. In, Ga and Zn count as bonded to O, F or N within 2.65, 2.35 and 2.5 Å, and to Cl within 0.35 more. Two anions are bonded within 2.1 Å, or 2.3 with Cl. A metal's count of O leaves out an added O₂. Its bond to O is broken or made if it passes that length by 0.15 Å on both sides. Coordinates are in Å from the middle of the defect's anions, or from the O that has most of a lone hole, as are a form's distances to the chosen site and to other forms. The film's change leaves out any atom that is added or taken out, with its bonds.", "film's_making": "The film is modelled by 8 cubic, periodic and stoichiometric cells of 162 atoms, with no surface and no hydrogen of their own. A learned potential cooled each from a melt, at 30 K/ps from 1,900 to 700 K, at no pressure. Most compositions were cooled more slowly, but those like this one then tend to crystallise. r²SCAN relaxed the cells to zero pressure, though a cube keeps a shear stress of about 1 GPa, and aged them: it put a vacancy (neutral, and +2) or a proton at each O, or a hydride beside each metal atom, relaxed, undid that and relaxed again, and kept any form that was over 0.04 eV lower with no O–O or metal–metal bond. A wider search can still find lower ones. A sputtered or ALD film isn't made so, and its structure may differ.", "known_errors": "At 30 sites of ten such defects in three compositions, r²SCAN's search was repeated with up to twice the starts and other random shakes. Of their 55 forms, 51 kept their energy within 0.05 eV. The other four differed by 0.3 to 0.5 eV (20 to 35% of r²SCAN's mean gap), two each way, so a search can miss a lower form. In cells four times as large, relaxed again in r²SCAN at the lower cutoff and with no new search, 55 formation energies moved by 0.13 eV, and 39 levels by 0.12 (root mean squares; both about 9% of that gap). Those of charged added O, of two holes and of two trapped electrons moved by up to 0.5. At the same structures, 16 r²SCAN levels differed in VASP by 0.04 eV, and 47 formation energies by 0.08 (root mean squares; 3 and 6% of that gap).", "lab_check": "No energy or level of this defect in an amorphous film was compared with a measurement, so those and their trends with composition are unchecked. In crystals, the enthalpies of making ZnF₂ and GaF₃ from their metals' oxides and F₂, with O₂ given off, were compared with measured ones, at 298 K and with r²SCAN's harmonic modes. HSE06's were 2.5% off (0.05 eV for each F; a root mean square), within our bar of 0.2 eV, r²SCAN's and DD-PBE0's 3%, and HISS's 6%. HSE06's gap of amorphous InGaZnO₄ is 21% under measured ones, and DD-PBE0's and HISS's are 8 to 9% over.", "cell": {"atoms": "In18 Ga18 Zn36 O90", "side_Å": 12.8, "film's_density_g/cm³": 5.67}, "site": "cell 6, site 116, an O that was chosen at random, apart from its cell's others", "cell's_gap_eV": {"r²SCAN": 1.37, "HSE06": 2.51, "DD-PBE0": 3.5, "HISS": 3.43, "HSE06, relaxed": 2.55}, "calculated_static_permittivity_in_the_correction": 11.5, "charges": [{"charge": "−1", "starting_structures": "45", "it_is": "a fluoride ion", "its_anions": [{"atom": "F", "its_metals_(and_how_many_O_each_has)": "Zn at 2.05 Å (3 O), Zn at 2.36 Å (4 O), In at 2.53 Å (5 O)", "Bader_charge_e": -0.82}], "from_the_chosen_site_Å": 2.95, "film's_change": {"furthest_move": "Zn by 0.55 Å", "move_over_0.5_Å": "1 Zn", "bonds_broken": "1 Zn–O"}, "atoms_within_3.5_Å_xyz": "F 0.00 0.00 0.00; Zn -1.07 -0.15 1.74; Zn 1.07 1.77 1.13; In 1.15 -2.15 -0.67; Zn -1.51 -0.26 -2.06; O -0.29 -1.73 -2.08; O 0.12 1.12 2.61; O 1.84 -1.89 1.24; O -2.56 0.96 1.16; O 2.77 1.10 0.51; O 0.11 3.06 -0.09; Zn -1.85 2.46 0.01; O -1.94 1.57 -1.92; O -2.87 -1.28 -0.92; O -1.24 -1.84 2.51; Zn 0.30 -2.83 1.98", "its_own_atoms'_wavenumbers_cm⁻¹": [299, 196, 171], "formation_energy_eV": {"r²SCAN": -3.08, "HSE06": -3.04, "DD-PBE0": -3.5, "HISS": -3.65, "HSE06, relaxed": -3.07}, "of_which_the_images'_correction_in_r²SCAN_eV": 0.12, "to_add_for_a_free_energy_eV": {"against": "1 bar of F₂", "100 °C": 0.3, "250 °C": 0.41}}], "note_on_the_runs": "A run of rough relaxations has up to four, with the time of all and the steps of the longest.", "run_times": ["rough r²SCAN relaxations of a search, in our DFT code, 13 runs (162 to 163 atoms): 93 to 2,306 s each on 4 vCPUs (AMD EPYC, Intel Xeon).", "relaxations with a learned potential, and not DFT (163 atoms): 6 s on one shared H100.", "r²SCAN relaxation and single point, in our DFT code (163 atoms): 594 s on 8 vCPUs (Intel Xeon).", "single points in HSE06, DD-PBE0, HISS, with the search for lower states, in our DFT code (163 atoms): 73 s on one H100.", "HSE06 relaxation and single point, in our DFT code (163 atoms): 32 s on one H100.", "r²SCAN force constants by finite differences, in our DFT code, 2 runs (162 to 163 atoms): 163 to 219 s each on 8 vCPUs (AMD EPYC).", "the molecule F₂ in each method, with its modes, in our DFT code (2 atoms): 385 s on 8 vCPUs (Intel Xeon).", "rough r²SCAN relaxations of a search, in our DFT code (162 atoms): 96 s on 8 vCPUs (Intel Xeon).", "r²SCAN relaxation and single point, in our DFT code (162 atoms): 12 s on one H200.", "single points in HSE06, DD-PBE0, HISS, with the search for lower states, in our DFT code (162 atoms): 47 s on one H200.", "HSE06 relaxation and single point, in our DFT code (162 atoms): 20 s on one H200.", "single points in r²SCAN, HSE06, DD-PBE0, HISS, with the search for lower states, in our DFT code (162 atoms): 113 s on one H200.", "single points in HSE06, with the search for lower states, in our DFT code (162 atoms): 34 s on one H200."]}